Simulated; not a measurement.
{"formula": "La2MgCoSb", "space_group": "P4/mmm", "property": "Mössbauer parameters", "of": {"nucleus": "121Sb"}, "method": {"name": "r²SCAN+rVV10", "program": "dft", "known_error": "In our tests its isomer shifts missed 16 measured ones by 0.5 mm/s on average, and its quadrupole couplings missed 83 measured ones of various elements, three of them Sb's, by 10% in the median."}, "notes": ["The parameters are for atoms at rest. Velocities are for the γ ray of 37.13 keV. The coupling is eQVzz, for the ground level's tabulated quadrupole moment Q of −543 mb (Stone, IAEA, INDC(NDS)-0833, 2021).", "The isomer shift is against InSb, from the density at the nucleus by a straight line that is fitted to the measured shifts of 16 sites. In our tests that line put InSb itself at +0.47 mm/s, and not at zero. How well it ranks similar crystals hasn't been tested.", "Spin–orbit coupling is left out, which can move the gradients at and beside Sb. In our tests it moved some heavy elements' by next to nothing, and Bi's in Bi₂Se₃ by over half.", "The remaining notes are on the crystal's structure and ground state.", "r²SCAN puts the magnetic metals Cr, Fe and Co too low in energy beside many of their compounds, so one that has been made can seem unstable, most of all where that element is among its competing phases."], "values": {"sites": {"Sb": {"isomer_shift_mm_per_s": 0.94, "quadrupole_coupling_mm_per_s": -0.39, "Vzz_1e21_V_per_m2": 0.88, "asymmetry": 0, "Vzz_axis": "along c"}}}, "structure": {"cell": {"a": 5.133, "c": 4.942}, "sites": [["La", "2e", 0, 0.5, 0.5], ["Mg", "1a", 0, 0, 0], ["Co", "1b", 0, 0, 0.5], ["Sb", "1c", 0.5, 0.5, 0]], "relaxed_in": "r²SCAN+rVV10", "starting_structure": "a calculated one from the Alexandria database"}, "ground_state": {"method": "r²SCAN+rVV10", "program": "dft", "energy_above_hull_meV_per_atom": 143, "magnetic_order": "none"}, "notes_on_the_results": {"notes": ["By Löwdin's projections, Sb's valence shell holds 1.62 s and 4.03 p electrons, of which the p orbital along the axis of Vzz holds 1.27 electrons, and the two across it 1.38 each on average. These counts move charge from anions to cations, so they compare only between sites with like neighbours, and to about 0.03 electron. In our tests an imbalance of under 0.2 electron followed the gradient poorly. In a few test crystals an s electron was worth about −19 mm/s of shift, and a p electron +1."]}, "run_times": {"this_property": ["r²SCAN+rVV10 single point with electric field gradients (5 atoms, 3,042 k-points): 12 s on 16 vCPUs (AMD EPYC).", "r²SCAN+rVV10 single point with electric field gradients (5 atoms, 1,458 k-points): 26 s on 4 vCPUs (AMD EPYC).", "r²SCAN+rVV10 single point (5 atoms, 686 k-points): 34 s on 4 vCPUs (Intel Xeon).", "Together these used 7.2 vCPU-minutes."]}}